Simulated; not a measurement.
{"formula": "GeAsTe", "space_group": "Pnna", "property": "one free layer's structure and bands, and the energy to peel it off the crystal", "method": {"name": "r²SCAN+rVV10, with HSE06 for the gap that is marked so", "program": "dft", "known_error": "In our tests its exfoliation energies lay within the wide scatter of measurements for three crystals and 35% under the one measurement for a fourth, the gaps of 11 monolayers were on average a fifth narrower than tunnelling spectra give on a substrate (which itself narrows them), and the ionisation energies of three dichalcogenides were within 0.15 eV of the usual values on a substrate, so that with the narrow gaps their affinities came out 0.4 to 0.6 eV too large, while wide-gap BN's ionisation energy was 1.5 eV too small. Those tests were all without HSE06."}, "notes": ["Here k is in the reciprocal vectors of the layer's cell.", "The layer's other figures leave out spin–orbit coupling.", "The shortest contact between the crystal's layers is Te–Te.", "The layer was relaxed with about 14 Å of vacuum between its images, keeping its symmetry, and wasn't tested for distortions or unstable vibrations. Its cell is converged to about 0.3% by its stress, with any steps made between relaxations in fixed cells.", "The space group and the ground state are the bulk crystal's, as are the sizes of the errors in the later notes, though their warnings about the method hold for the layer too.", "The remaining notes are on the crystal's structure and ground state.", "Without spin–orbit coupling, a narrow gap in r²SCAN+rVV10 of a compound of Sb, Te, Hg or Tl can be too wide as well as too narrow."], "caution": "Some of these results are doubtful; see the notes after them.", "values": {"exfoliation_energy_meV_per_Å2": 16.6, "exfoliation_energy_meV_per_atom": 76, "layer_band_gap_eV": 1.66, "layer_gap_is_direct": null, "layer_least_direct_gap_eV": 1.73, "layer_least_direct_gap_at": "a point near k = (0.1, 0.06)", "layer_band_gap_hse06_eV": 2.11, "layer_band_gap_with_spin_orbit_eV": 1.58, "layer_ionisation_energy_eV": 5.38, "layer_electron_affinity_eV": 3.72, "layer_magnetic_order": "none", "layer_thickness_between_outermost_nuclei_Å": 3.91, "layer_strain_when_freed_percent": {"least": -2.4, "greatest": 1.6}, "layer_spacing_in_the_crystal_Å": 6.42, "shortest_contact_between_layers_Å": 3.74}, "structure": {"free_layer": {"layer_group_in_its_standard_setting": "p2_122", "cell": {"a": 5.17, "b": 10.564, "gamma": 90.0}, "columns": ["element", "x", "y", "height_Å"], "atoms": [["Ge", 0.0, 0.5, -0.416], ["Ge", 0.4712, 0.75, 0.0], ["Ge", 0.5288, 0.25, 0.0], ["Ge", 0.0, 0.0, 0.416], ["As", 0.3211, 0.0767, -1.23], ["As", 0.6789, 0.9233, -1.23], ["As", 0.3211, 0.4233, 1.23], ["As", 0.6789, 0.5767, 1.23], ["Te", 0.1862, 0.6709, -1.957], ["Te", 0.8138, 0.3291, -1.957], ["Te", 0.1862, 0.8291, 1.957], ["Te", 0.8138, 0.1709, 1.957]], "relaxed_in": "r²SCAN+rVV10"}, "bulk_crystal": {"cell": {"a": 5.294, "b": 10.399, "c": 12.845}, "sites": [["Ge", "4c", 0.25, 0, 0.2286], ["Ge", "4d", 0.7267, 0.25, 0.25], ["As", "8e", 0.0739, 0.5784, 0.853], ["Te", "8e", 0.0664, 0.668, 0.3974]], "relaxed_in": "r²SCAN+rVV10", "starting_structure": "a guess, made by putting other elements into another crystal's structure, and relaxing or resizing it with learned potentials"}}, "ground_state": {"method": "r²SCAN+rVV10", "program": "dft", "energy_above_hull_meV_per_atom": 13, "magnetic_order": "none"}, "notes_on_the_results": {"notes": ["The layer's gap comes out indirect, with its valence top at Γ and its conduction bottom at a point near k = (0.16, 0.22), but by under 0.1 eV, too little for the method to settle.", "In HSE06, by the DFT code, at the same positions and without spin–orbit coupling, the layer's gap is 2.11 eV, direct or nearly so. The crystal's gap in HSE06 is 1.61 eV.", "In the DFT code's r²SCAN+rVV10, the layer's gap is 1.58 eV with spin–orbit coupling and 1.66 eV without."]}, "run_times": {"this_property": ["r²SCAN+rVV10 single point, 10 runs (24 atoms, 45 k-points): 13 to 27 s each on 16 vCPUs (AMD EPYC), summing to 3.6 min.", "r²SCAN+rVV10 single point, 3 runs (12 atoms, cell with vacuum): from 17 s (15 k-points) to 24 s (8 k-points) on 4 vCPUs (AMD EPYC), summing to 64 s.", "r²SCAN+rVV10 relaxation in a fixed cell, 5 runs (12 atoms, 15 k-points, cell with vacuum): from 12 s to 17 s (both of those: 4 steps) on 16 vCPUs (AMD EPYC), summing to 70 s.", "r²SCAN+rVV10 single point with band energies, 6 runs (12 atoms, cell with vacuum): from 18 s (15 k-points, bands at 15 k-points) to 39 s (15 k-points, bands at 36 k-points) on 16 vCPUs (AMD EPYC), summing to 2.8 min.", "HSE06 single point with band energies, 2 runs (bands at 4 k-points): 55 s (24 atoms, 20 k-points) and 56 s (12 atoms, 8 k-points, cell with vacuum) on 32 vCPUs (AMD EPYC).", "r²SCAN+rVV10+SOC single point with band energies (12 atoms, 8 k-points, bands at 15 k-points, cell with vacuum): 61 s on 16 vCPUs (AMD EPYC).", "Together these used 3.3 vCPU-hours."]}}